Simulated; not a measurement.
{"reaction": "ZnCl(OMe) → Zn(OMe) + Cl", "what": "Loss of Cl from chloro(methoxo)zinc as a radical, in the gas", "ligands": {"OMe": "methoxo"}, "about": "Each species is calculated as one uncharged molecule in vacuum, in its lowest form found, whatever its form in a real solid, liquid or vapour. Molecules are chosen to fill series, and some have never been made.", "series": ["Loss of X from Zn(OMe)X as a radical, in the gas", "Loss of Cl from ZnClZ as a radical, in the gas"], "method": {"program": "The DFT code, in Gaussian basis sets, with all electrons and scalar relativity (X2C).", "structures": "Shapes, conformers and spins were searched with the learned potential OrbMol-v2. The lowest few of each spin were then relaxed in PBE0-D3(BJ), which also gave the harmonic vibrations. That used x2c-TZVPPall on C and H, and the energies' basis on other atoms.", "energies": "Single points on those structures, each with a search for lower electronic states, in x2c-TZVPPall (quadruple zeta from K on) with added diffuse functions, and with no counterpoise correction. Open shells are unrestricted, and so is a singlet where that lowers it. Each species has the spin that is lowest in ωB97M-V, which is the main method. ωB97M(2) is a double hybrid.", "CCSD(T)": "On restricted Hartree–Fock orbitals, in x2c-TZVPPall, plus MP2's change on going to x2c-QZVPPall with added diffuse functions. Hf to Hg instead have cc-pwCVTZ-PP and cc-pwCVQZ-PP, with core potentials. The valence is correlated, with any shells just under it, and the rest is frozen. It isn't extrapolated to a complete basis.", "thermal_terms": "An ideal gas at 1 bar, of rigid rotors with PBE0-D3(BJ)'s unscaled harmonic vibrations. The entropy of modes under about 100 cm⁻¹ is damped by Grimme's formula. Only one conformer counts, so entropies and free energies of floppy molecules are rough. All the methods share these terms, and the spin–orbit shift.", "charges_and_bond_orders": "Intrinsic charges and spin populations come from the DFT code's own form of intrinsic atomic orbitals, and bond orders are Wiberg–Mayer indices in similar orbitals.", "spin_orbit_coupling": "Only degenerate radicals' first-order lowering is counted, from their PBE0 orbitals, or for a free atom from the DFT code's built-in PBE atom."}, "check_against_measurements": "On 36 measured main-group bond enthalpies (nearly all to H, halogens or alkyls, and none of them to Ga or In), ωB97M-V is off by a mean of 10 kJ/mol (3.1%), and passes the marks that were set beforehand. Its changes between like molecules are 18% off, and 40 of the 40 clear ones have the right sign. The other methods' mean errors are PBE0-D3(BJ) 4.7% on 39, r²SCAN-D4 5.4% on 39, ωB97M(2) 3.3%, CCSD(T) 3.3% on 38. Cases that the two ωB97M functionals were probably fitted to don't count for those.", "check_of_the_search": "Of 139 random reactions that were searched again, with 2.5 times the effort and other random starts, 0 of 263 species and 2 of 32 saddles came out over 4 kJ/mol lower. The largest fall in a barrier was 41 kJ/mol (13%). The reaction enthalpies moved by a mean of 0.1 kJ/mol (0.04%). That leaves out 1 whose repeat hadn't ended.", "products_less_reactants": {"enthalpy_at_298_K_kJ_per_mol": {"ωB97M-V": 437.4, "PBE0-D3(BJ)": 428.0, "r²SCAN-D4": 430.0, "ωB97M(2)": 434.4, "CCSD(T)": 437.8}, "agreement": "The 5 values agree on its sign. They span 10 kJ/mol, or 2% of ωB97M-V's.", "its_parts_kJ_per_mol": {"ωB97M-V electronic energy": 444.6, "spin–orbit shift": -3.7, "PBE0-D3(BJ) zero-point energy": -5.7, "heating to 298 K": 2.1}, "PBE0-D3(BJ)_entropy_at_298_K_J_per_mol_K": 132, "ωB97M-V_Gibbs_energy_at_1_bar_kJ_per_mol": {"298 K": 398, "500 K": 371, "700 K": 343}, "D3(BJ)_dispersion's_part_of_PBE0's_value_kJ_per_mol": 3.2}, "the_broken_bond_in_PBE0-D3(BJ)": {"ligand": "Cl", "distances_Å": {"Zn–Cl": 2.065}, "bond_order": 0.52, "relaxed_force_constant_N_per_m": 270, "ligand's_intrinsic_charge_e": -0.67, "ligand's_Bader_charge_e": -0.56, "electronic_energy_to_part_the_unrelaxed_fragments_kJ_per_mol": 438, "their_relaxation_afterwards_kJ_per_mol": {"the rest": -4, "the ligand": 0}}, "ceilings_on_the_rate": {"method": "A rough ceiling, as no path was searched: the equilibrium constant, times the rate at which the two products would rejoin if every collision of hard spheres 5 Å across did so, and at most kT/h. A barrier to rejoining, a change of spin or the need to line up makes the real rate lower, perhaps by powers of ten. It's the forward rate alone, in the high-pressure limit, so a small molecule at a reactor's pressure can be far slower, and a surface far faster. The rates aren't checked against measurements, and an error of 10 kJ/mol changes one 8-fold at 300 °C. The methods share their entropies, whose error can be tenfold too, and isn't in the spread.", "200 °C": {"log10_of_the_rate_per_s": {"ωB97M-V": -31.4, "PBE0-D3(BJ)": -30.4, "r²SCAN-D4": -30.6, "ωB97M(2)": -31.1, "CCSD(T)": -31.5}, "spread_across_methods_in_powers_of_ten": 1.1, "in_ωB97M-V": {"set_by": "the products' parting", "ΔH_kJ_per_mol": 438, "log10_of_the_prefactor_of_exp(−ΔH/RT)_per_s": 16.9}}, "300 °C": {"log10_of_the_rate_per_s": {"ωB97M-V": -23.0, "PBE0-D3(BJ)": -22.2, "r²SCAN-D4": -22.3, "ωB97M(2)": -22.7, "CCSD(T)": -23.1}, "spread_across_methods_in_powers_of_ten": 0.9, "in_ωB97M-V": {"set_by": "the products' parting", "ΔH_kJ_per_mol": 438, "log10_of_the_prefactor_of_exp(−ΔH/RT)_per_s": 16.9}}, "400 °C": {"log10_of_the_rate_per_s": {"ωB97M-V": -17.1, "PBE0-D3(BJ)": -16.4, "r²SCAN-D4": -16.5, "ωB97M(2)": -16.9, "CCSD(T)": -17.1}, "spread_across_methods_in_powers_of_ten": 0.8, "in_ωB97M-V": {"set_by": "the products' parting", "ΔH_kJ_per_mol": 437, "log10_of_the_prefactor_of_exp(−ΔH/RT)_per_s": 16.8}}}, "species": [{"species": "ZnCl(OMe)", "name": "chloro(methoxo)zinc", "formula": "CH3ClOZn", "spin": "singlet", "starts_relaxed": {"by the learned potential": 32, "by DFT, until clearly higher": 3}, "in_PBE0-D3(BJ)": {"bonds_to_the_centre": [{"ligand": "Cl", "count": 1, "distances_Å": {"Zn–Cl": 2.065}, "bond_order": 0.52, "relaxed_force_constant_N_per_m": 270, "ligand's_intrinsic_charge_e": -0.67}, {"ligand": "OMe", "count": 1, "distances_Å": {"Zn–O": 1.752}, "bond_order": 0.47, "relaxed_force_constant_N_per_m": 369, "ligand's_intrinsic_charge_e": -0.71}], "angles_degrees": {"Cl–Zn–O": [175]}, "centre's_charge_e": {"intrinsic": 1.38, "Bader": 1.17}, "dipole_moment_D": 1.52, "highest_filled_level_eV": -7.79, "orbital_gap_eV": 6.45, "zero_point_energy_kJ_per_mol": 111.8, "entropy_at_298_K_J_per_mol_K": 329, "strongest_harmonic_infrared_bands_[cm⁻¹,km/mol]": [[642, 62], [1133, 224], [2993, 105], [3047, 50], [3079, 34]], "atoms_Å": "Zn 0.000 0.000 0.000; Cl 1.305 -1.469 -0.636; C -1.263 1.876 1.664; O -1.163 1.243 0.413; H -1.492 1.175 2.475; H -0.351 2.422 1.934; H -2.080 2.601 1.613"}}, {"species": "Zn(OMe)", "name": "methoxozinc", "formula": "CH3OZn", "spin": "doublet", "⟨S²⟩_in_ωB97M-V": 0.755, "starts_relaxed": {"by the learned potential": 24, "by DFT, until clearly higher": 3}, "in_PBE0-D3(BJ)": {"bonds_to_the_centre": [{"ligand": "OMe", "count": 1, "distances_Å": {"Zn–O": 1.819}, "bond_order": 0.49, "relaxed_force_constant_N_per_m": 238, "ligand's_intrinsic_charge_e": -0.75}], "centre's_charge_e": {"intrinsic": 0.75, "Bader": 0.59}, "centre's_intrinsic_spin_population": 0.74, "dipole_moment_D": 1.52, "highest_filled_level_eV": -6.2, "orbital_gap_eV": 3.07, "zero_point_energy_kJ_per_mol": 106.2, "entropy_at_298_K_J_per_mol_K": 296, "strongest_harmonic_infrared_bands_[cm⁻¹,km/mol]": [[509, 25], [1108, 138], [2978, 115], [3029, 61], [3052, 28]], "atoms_Å": "Zn 0.000 0.000 0.000; C -0.563 2.528 -1.188; O -0.834 1.156 -1.129; H -1.210 2.971 -1.954; H -0.772 3.049 -0.245; H 0.475 2.749 -1.472"}}, {"species": "Cl", "name": "chlorine atom", "formula": "Cl", "smiles": "[Cl]", "spin": "doublet", "⟨S²⟩_in_ωB97M-V": 0.752}], "run_times": ["search over shapes, conformers and spins, with the learned potential OrbMol-v2, 2 runs (6 to 7 atoms): 15 to 25 s each on 4 vCPUs (AMD EPYC).", "PBE0-D3(BJ) relaxations and vibrations, in the DFT code, 3 runs (1 to 7 atoms): 5 to 164 s each on 4 vCPUs (AMD EPYC, Intel Xeon).", "single points in four functionals, with PBE0's charges and bond orders, in the DFT code, 3 runs (1 to 7 atoms): 7 to 60 s each on 4 vCPUs (AMD EPYC, Intel Xeon).", "CCSD(T) in a triple-zeta basis, and MP2 in a quadruple-zeta one, in the DFT code, 2 runs (6 to 7 atoms): 33 to 61 s each on 8 vCPUs (AMD EPYC).", "CCSD(T) in a triple-zeta basis, and MP2 in a quadruple-zeta one, in the DFT code (1 atoms): 4 s on 4 vCPUs (AMD EPYC).", "PBE0-D3(BJ) single points of the two unrelaxed fragments, in the DFT code (6 atoms): 6 s on 4 vCPUs (AMD EPYC)."]}